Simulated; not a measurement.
{"material": "amorphous HfO₂", "defect": "Cu in place of Hf", "method": "These results are calculated by density functional theory, in the hybrid HSE06 unless a key names another functional. The film is modelled by 6 periodic cells, with no surface, which were chosen from 12 for a low energy and a wide gap. First the learned potential PET-MAD-S 1.6 quenched them from the melt at about 70 K/ps, with springs to keep hot anions from pairing. r²SCAN then aged each by keeping whichever of over 100 local disturbances lowered it, and r²SCAN+rVV10 relaxed it to zero stress. Plain r²SCAN then relaxed its atoms once more. Each site is a random Hf atom of a cell. The film only relaxes about the defect, and isn't melted or annealed with it, so an impurity that was there during growth may be bonded otherwise. Our plane-wave PAW DFT code relaxed each charge at fixed volume and spin, first in r²SCAN (500 eV) from distorted starts and from the neighbouring charges' structures, and then in HSE06 (450 eV) from the best of those, at Γ. Spin–orbit coupling and zero-point motion are left out. Charged cells have Kumagai and Oba's correction, and vertical levels that of Gake et al., both in our own code, with the film's dielectric constants from perturbation theory in r²SCAN, at Γ in one to three of its cells.", "known_error": "In our tests, mostly on vacancies, H and main-group guests in oxides and nitrides, a site's thermodynamic level in HSE06 moved by 0.05 eV in VASP at the same structures (root mean square), by 0.2 in a cell four times as large, and by 0.2 with 60% more starts, which moved a mean of six sites by 0.1. Most hardly moved, and a few by 1 eV or more. Those starts moved HSE06's vertical levels by 0.4 eV, and formation energies in both HSE06 and r²SCAN by 0.2, apart from two sites in Si₃N₄. Where we compared them, HSE06's gaps of such cells lay from about 1.5 eV under measured ones (SiO₂ and AlN) to about 1 over (Nb₂O₅), so whether a level near an edge is in a real film's gap isn't settled.", "check_against_measurements": "In HSE06, eleven vertical levels in amorphous oxides were 0.9 eV from measured absorption, photoemission and detrapping energies (root mean square), which misses our bar of 0.6, though an absorption also has the attraction that these leave out. The error in a change was 1.2 eV, against 2.1 for predicting none. HSE06's thermodynamic levels in two silicate glasses failed against redox potentials in melts: under 80% of pairs were in order, and changes were worse than predicting none. A melt compensates each charge and these cells don't, and the errors follow the defect's charge, by about 1 eV for each unit.", "definitions": "A level is the Fermi level at which two relaxed charges are equal in energy, whatever barrier lies between them. A vertical level keeps the atoms of its first charge, and has no attraction between electron and hole. Each method's edges are its own highest filled and lowest empty levels of the same cell with nothing added. They can be tail states, and they and the film's own traps can lie on the miscoordinated atoms that a fast quench leaves. U is the level at which a charge gains an electron less that at which it loses one. It is given only at sites where every carrier is on or beside the defect, and the spin on the Cu changes in both steps with no bond between anions made or broken, so its mean needn't be the difference of the mean levels. A carrier counts as spread if under about half of it lies in a sphere of 15 atoms' volume. So small a cell can't hold a shallow, hydrogen-like state. A state with no unpaired electron is spin-restricted. Each method has its own state of each charge, which is the lowest that it found, except that one with a spread carrier has to be 0.7 eV lower to count, and one with a carrier trapped elsewhere 0.5 eV. Charges that weren't tried can be lower, as the film itself can trap further carriers. A bond is any contact within 0.45 Å of the covalent radii's sum that no third atom bridges at over 80°. Formation energies have the Fermi level at the method's own valence edge, and exchange atoms with fcc Cu and hcp Hf. They leave out what the glass itself gained, where undoing the defect shows a gain. If the Cu held all the change, its formal valence would be the charge plus 4. An atom's spin or share is that in its Voronoi cell.", "charges_tried": ["0", "−1", "−2", "−3"], "site": "5 of 6", "place_angstrom": [2.0, 3.44, 8.98], "bonds_of_the_Hf_that_was_there_in_r2scan": "O at 2.01, O at 2.01, O at 2.06, O at 2.10, O at 2.11, O at 2.14 Å", "the_host_cells_atoms_by_number_of_bonds_in_r2scan": {"Hf": {"5": 1, "6": 17, "7": 16, "8": 1, "9": 1}, "O": {"2": 2, "3": 48, "4": 22}}, "structure_before_relaxing_made_from_the_r2scan_host": {"lattice_angstrom": [[11.121, 0.202, -0.323], [0.203, 11.042, -0.149], [-0.323, -0.149, 10.817]], "positions_angstrom": {"Hf1": [4.98, 5.27, 3.17], "Hf2": [10.66, 5.91, 9.07], "Hf3": [10.78, 9.32, 4.62], "Hf4": [8.72, 0.39, 9.89], "Hf5": [2.32, 7.56, 9.04], "Hf6": [1.1, 0.61, 3.82], "Hf7": [5.89, 2.84, 9.09], "Hf8": [9.4, 3.11, 7.99], "Hf9": [10.93, 4.09, 4.29], "Hf10": [3.6, 10.79, 1.56], "Hf11": [7.27, 9.58, 3.83], "Hf12": [7.41, 6.51, 8.43], "Hf13": [3.95, 2.83, 0.96], "Hf14": [3.06, 3.45, 5.33], "Hf15": [5.07, 8.08, 0.46], "Hf16": [4.77, 7.04, 6.09], "Hf17": [9.9, 5.91, 1.85], "Hf18": [1.32, 6.04, 6.31], "Hf19": [1.15, 1.34, 0.29], "Hf20": [9.69, 2.65, 1.61], "Hf21": [2.74, 8.35, 3.7], "Hf22": [10.43, 8.99, 8.41], "Hf23": [6.66, 0.23, 1.15], "Hf24": [2.11, 5.66, 0.87], "Hf25": [8.87, 1.4, 5.24], "Hf26": [3.83, 10.67, 5.91], "Hf27": [0.79, 0.04, 7.75], "Hf28": [7.2, 9.42, 6.94], "Hf29": [5.41, 1.33, 4.02], "Hf30": [8.52, 8.48, 0.38], "Hf31": [6.93, 5.32, 0.62], "Hf32": [4.43, 10.72, 9.2], "Hf33": [6.43, 3.91, 5.71], "Hf34": [0.59, 8.79, 1.26], "Hf35": [8.18, 6.65, 5.09], "O36": [8.67, 4.35, 1.07], "O37": [10.14, 7.97, 1.64], "O38": [5.57, 1.1, 10.1], "O39": [9.6, 5.77, 3.84], "O40": [1.12, 7.64, 5.08], "O41": [0.56, 7.69, 10.29], "O42": [5.56, 6.47, 1.66], "O43": [5.19, 10.17, 0.38], "O44": [9.01, 8.42, 4.2], "O45": [1.25, 2.38, 4.8], "O46": [3.94, 3.25, 9.78], "O47": [5.96, 7.8, 7.59], "O48": [0.91, 9.47, 3.23], "O49": [6.46, 4.76, 9.46], "O50": [1.7, 5.43, 9.55], "O51": [2.92, 0.15, 7.9], "O52": [0.31, 6.98, 7.92], "O53": [10.58, -0.02, 9.11], "O54": [3.12, 10.57, 3.61], "O55": [3.07, 6.75, 7.3], "O56": [9.07, 7.45, 9.44], "O57": [3.5, 6.95, 0.02], "O58": [9.49, 2.67, 3.74], "O59": [3.82, 1.52, 5.39], "O60": [0.0, 3.83, 8.78], "O61": [4.81, 3.33, 3.99], "O62": [5.56, 10.47, 4.6], "O63": [1.73, 7.18, 2.15], "O64": [0.06, 5.55, 0.54], "O65": [4.97, 1.23, 2.02], "O66": [7.13, 9.21, 1.81], "O67": [4.55, 5.03, 5.66], "O68": [10.21, 1.58, 6.78], "O69": [8.44, 3.38, 6.28], "O70": [6.57, 8.01, 5.03], "O71": [6.51, 7.24, 10.26], "O72": [10.36, 2.31, -0.39], "O73": [5.53, 10.49, 7.42], "O74": [10.8, 5.14, 6.0], "O75": [7.87, 2.03, 8.84], "O76": [2.0, 3.34, 0.27], "O77": [7.16, 0.42, 3.14], "O78": [8.53, 7.67, 6.91], "O79": [7.39, 10.06, 10.35], "O80": [1.75, 4.89, 4.66], "O81": [3.7, 8.69, 5.56], "O82": [8.36, -1.0, 8.35], "O83": [6.99, 5.67, 6.59], "O84": [2.42, 1.56, 2.18], "O85": [3.38, 4.58, 2.01], "O86": [4.05, 6.82, 4.01], "O87": [1.18, 1.61, 9.02], "O88": [6.84, 5.29, 4.09], "O89": [5.77, 3.83, 1.31], "O90": [3.92, 8.78, 2.04], "O91": [2.39, 3.99, 7.09], "O92": [8.87, 5.04, 8.53], "O93": [8.27, 1.39, 0.86], "O94": [10.12, 9.84, -0.04], "O95": [8.08, 10.58, 5.48], "O96": [11.11, 1.24, 1.8], "O97": [1.44, 9.28, 8.47], "O98": [1.82, 10.35, 0.72], "O99": [5.49, 3.0, 7.24], "O100": [10.67, 9.74, 6.53], "O101": [1.69, 10.79, 5.66], "O102": [6.91, 2.06, 5.01], "O103": [10.45, 11.26, 4.11], "O104": [3.31, 0.96, -0.1], "O105": [8.13, 6.72, 1.45], "O106": [3.96, 8.71, 9.39], "O107": [11.02, 4.19, 2.27], "Cu108": [2.0, 3.44, 8.98]}}, "gap_in_hse06_ev": 5.72, "gap_in_r2scan_ev": 4.56, "levels": [{"charges": "0/−1", "above_valence_edge_in_hse06_ev": 1.81, "below_conduction_edge_in_hse06_ev": 3.91, "above_valence_edge_in_r2scan_ev": 0.69}, {"charges": "−1/−2", "above_valence_edge_in_hse06_ev": 1.86, "below_conduction_edge_in_hse06_ev": 3.86, "above_valence_edge_in_r2scan_ev": 1.58}, {"charges": "−2/−3", "above_valence_edge_in_hse06_ev": 3.85, "below_conduction_edge_in_hse06_ev": 1.87, "above_valence_edge_in_r2scan_ev": 2.93}], "vertical_levels": [{"from_charge": "0", "to_charge": "−1", "above_valence_edge_in_hse06_ev": 4.7, "below_conduction_edge_in_hse06_ev": 1.01}, {"from_charge": "−1", "to_charge": "0", "above_valence_edge_in_hse06_ev": 0.28, "below_conduction_edge_in_hse06_ev": 5.44}, {"from_charge": "−1", "to_charge": "−2", "above_valence_edge_in_hse06_ev": 3.24, "below_conduction_edge_in_hse06_ev": 2.48}, {"from_charge": "−2", "to_charge": "−1", "above_valence_edge_in_hse06_ev": 0.73, "below_conduction_edge_in_hse06_ev": 4.99}, {"from_charge": "−2", "to_charge": "−3", "above_valence_edge_in_hse06_ev": 5.63, "below_conduction_edge_in_hse06_ev": 0.09}, {"from_charge": "−3", "to_charge": "−2", "above_valence_edge_in_hse06_ev": 2.18, "below_conduction_edge_in_hse06_ev": 3.53}], "u_by_charge_in_hse06_ev": {"−2": 1.99}, "states_in_hse06": [{"charge": "0", "unpaired_electrons": 1, "carriers": "on or beside the defect", "lowest_of_the_charges_tried_at_fermi_levels": "below 1.81 eV", "formation_energy_in_r2scan_ev": 11.15, "bonds_of_the_added_Cu": "O at 1.92, O at 1.93, O at 2.01, O at 2.09, O at 2.33 Å", "new_bonds_between_anions": ["O60–O91 at 1.46 Å"], "atoms_with_most_spin": [{"atom": "Cu108", "spin": 0.74}], "other_minima": [{"uncorrected_energy_over_this_in_hse06_ev": 0.4, "unpaired_electrons": 3}, {"uncorrected_energy_over_this_in_hse06_ev": 0.5, "unpaired_electrons": 1}], "unpaired_electrons_tried_in_either_method": [1, 3], "starts": {"HSE06": 7, "r²SCAN": 20}, "largest_force_ev_per_angstrom": 0.038, "relaxed_positions_of_atoms_that_moved_over_0.15_angstrom": {"Hf2": [10.72, 5.96, 9.2], "Hf7": [6.09, 2.77, 9.11], "Hf8": [9.94, 2.76, 8.06], "Hf9": [10.61, 4.09, 4.55], "Hf14": [2.88, 3.44, 5.34], "Hf16": [4.61, 7.04, 6.09], "Hf18": [1.06, 6.21, 6.3], "Hf33": [6.18, 4.03, 5.82], "Hf35": [8.3, 6.58, 5.19], "O38": [5.69, 0.99, 10.0], "O39": [9.16, 5.44, 3.7], "O46": [4.28, 3.31, 9.97], "O47": [5.93, 7.51, 7.6], "O49": [6.74, 4.71, 9.47], "O55": [2.88, 6.84, 7.23], "O56": [9.08, 7.28, 9.52], "O58": [9.4, 2.55, 3.61], "O60": [0.67, 4.08, 7.15], "O61": [4.73, 3.46, 4.13], "O67": [4.38, 4.98, 6.08], "O68": [10.18, 1.17, 6.77], "O69": [9.36, 3.29, 6.04], "O70": [6.58, 8.12, 5.18], "O73": [5.45, 10.33, 7.4], "O74": [10.27, 5.97, 5.67], "O75": [8.09, 1.96, 8.67], "O80": [1.56, 4.88, 4.86], "O83": [7.4, 5.33, 6.72], "O86": [3.95, 6.72, 4.07], "O87": [0.8, 1.86, 8.88], "O88": [6.57, 5.51, 4.35], "O89": [5.84, 3.94, 1.57], "O91": [2.07, 3.69, 7.25], "O92": [9.46, 4.66, 8.53], "O99": [5.53, 2.89, 7.34], "O102": [6.94, 2.28, 5.11], "O107": [10.95, 4.17, 2.45], "Cu108": [2.1, 3.37, 9.15]}}, {"charge": "−1", "unpaired_electrons": 2, "carriers": "on or beside the defect", "lowest_of_the_charges_tried_at_fermi_levels": "above 1.81 eV and below 1.86 eV", "formation_energy_in_r2scan_ev": 11.84, "correction_included_in_hse06_ev": 0.3, "bonds_of_the_added_Cu": "O at 1.90, O at 1.96, O at 2.00, O at 2.01, O at 2.02, O at 2.05 Å", "atoms_with_most_spin": [{"atom": "Cu108", "spin": 1.09}, {"atom": "O76", "spin": 0.2, "from_the_added_atom_angstrom": 2.0, "bonds": "Cu at 2.01, Hf at 2.12, Hf at 2.20, Hf at 2.34 Å"}, {"atom": "O87", "spin": 0.17, "from_the_added_atom_angstrom": 2.0, "bonds": "Cu at 1.96, Hf at 2.03, Hf at 2.10 Å"}, {"atom": "O60", "spin": 0.17, "from_the_added_atom_angstrom": 1.9, "bonds": "Cu at 1.90, Hf at 2.01, Hf at 2.01 Å"}], "other_minima": [{"uncorrected_energy_over_this_in_hse06_ev": 0.1, "unpaired_electrons": 2}], "unpaired_electrons_tried_in_either_method": [0, 2], "starts": {"HSE06": 2, "r²SCAN": 17}, "largest_force_ev_per_angstrom": 0.022, "relaxed_positions_of_atoms_that_moved_over_0.15_angstrom": {"Hf7": [5.78, 2.89, 9.17], "Hf13": [3.94, 2.77, 0.74], "Hf14": [3.06, 3.46, 5.52], "O46": [3.78, 3.15, 9.59], "O83": [7.14, 5.64, 6.55], "O85": [3.53, 4.52, 1.88], "O89": [5.87, 3.6, 0.67], "O91": [2.26, 4.04, 7.17], "Cu108": [1.86, 3.46, 9.04]}}, {"charge": "−2", "unpaired_electrons": 1, "carriers": "on or beside the defect", "lowest_of_the_charges_tried_at_fermi_levels": "above 1.86 eV and below 3.85 eV", "formation_energy_in_r2scan_ev": 13.41, "correction_included_in_hse06_ev": 0.74, "bonds_of_the_added_Cu": "O at 1.83, O at 1.97, O at 2.05, O at 2.23, O at 2.30, O at 2.41 Å", "atoms_with_most_spin": [{"atom": "Cu108", "spin": 0.77}], "other_minima": [{"uncorrected_energy_over_this_in_hse06_ev": 0.12, "unpaired_electrons": 1}], "unpaired_electrons_tried_in_either_method": [1], "starts": {"HSE06": 2, "r²SCAN": 17}, "largest_force_ev_per_angstrom": 0.055, "relaxed_positions_of_atoms_that_moved_over_0.15_angstrom": {"Hf7": [6.04, 2.78, 9.07], "Hf8": [9.98, 2.95, 8.04], "Hf9": [10.6, 4.12, 4.48], "Hf12": [7.54, 6.34, 8.44], "Hf14": [2.91, 3.37, 5.52], "Hf16": [4.61, 7.05, 6.12], "Hf18": [1.03, 6.27, 6.34], "Hf33": [6.22, 4.03, 5.76], "O38": [5.68, 0.98, 9.98], "O39": [9.22, 5.5, 3.64], "O45": [1.08, 2.36, 4.8], "O46": [4.23, 3.26, 9.96], "O47": [5.96, 7.51, 7.56], "O52": [0.25, 7.07, 8.04], "O55": [2.88, 6.84, 7.25], "O58": [9.38, 2.56, 3.59], "O60": [0.17, 4.2, 8.09], "O61": [4.82, 3.44, 4.13], "O67": [4.46, 5.03, 6.01], "O68": [10.15, 1.24, 6.85], "O69": [9.39, 3.34, 6.0], "O73": [5.46, 10.32, 7.37], "O74": [10.26, 5.95, 5.68], "O75": [8.01, 2.02, 8.7], "O80": [1.45, 4.78, 5.12], "O83": [7.39, 5.37, 6.64], "O86": [3.93, 6.72, 4.05], "O87": [0.83, 1.75, 8.92], "O88": [6.65, 5.48, 4.24], "O89": [5.8, 3.93, 1.55], "O91": [2.66, 3.27, 7.31], "O92": [9.02, 4.84, 8.71], "O102": [6.99, 2.25, 5.1], "Cu108": [2.18, 3.29, 9.08]}}, {"charge": "−3", "unpaired_electrons": 0, "carriers": "on or beside the defect", "lowest_of_the_charges_tried_at_fermi_levels": "above 3.85 eV", "formation_energy_in_r2scan_ev": 16.34, "correction_included_in_hse06_ev": 1.39, "bonds_of_the_added_Cu": "O at 1.87, O at 1.88, O at 2.33 Å", "other_minima": [{"uncorrected_energy_over_this_in_hse06_ev": 0.17, "unpaired_electrons": 0}], "unpaired_electrons_tried_in_either_method": [0, 2], "starts": {"HSE06": 2, "r²SCAN": 17}, "largest_force_ev_per_angstrom": 0.014, "relaxed_positions_of_atoms_that_moved_over_0.15_angstrom": {"Hf3": [10.75, 9.03, 4.38], "Hf7": [6.06, 2.85, 9.09], "Hf8": [9.44, 3.44, 7.53], "Hf9": [10.83, 3.91, 4.34], "Hf11": [7.21, 9.42, 3.84], "Hf13": [4.06, 2.91, 1.02], "Hf18": [1.32, 5.8, 6.41], "Hf19": [1.29, 1.53, 0.34], "Hf22": [10.24, 8.85, 8.07], "Hf24": [2.14, 5.56, 0.74], "Hf25": [8.83, 1.08, 4.95], "Hf28": [7.03, 9.39, 6.91], "Hf35": [8.17, 6.42, 5.24], "O37": [10.25, 8.0, 1.74], "O38": [5.75, 0.99, 9.89], "O39": [9.75, 5.75, 4.0], "O40": [1.14, 7.49, 5.02], "O41": [0.44, 7.83, 10.15], "O44": [8.9, 8.21, 4.18], "O46": [4.4, 3.32, 10.11], "O47": [5.85, 7.91, 7.71], "O49": [6.63, 4.8, 9.55], "O50": [1.55, 5.56, 9.51], "O52": [0.11, 6.83, 7.78], "O53": [10.37, -0.24, 8.82], "O58": [9.39, 2.55, 3.64], "O60": [-0.3, 3.72, 9.11], "O61": [4.96, 3.3, 4.04], "O63": [1.82, 7.18, 2.03], "O65": [5.12, 1.24, 2.06], "O67": [4.42, 5.03, 5.48], "O68": [9.99, 1.75, 6.41], "O69": [8.36, 4.28, 5.89], "O72": [10.4, 2.02, -0.29], "O74": [10.9, 4.63, 6.22], "O75": [8.08, 2.2, 8.65], "O76": [2.09, 3.39, 0.41], "O77": [7.3, 0.39, 3.22], "O80": [1.6, 4.81, 4.66], "O82": [8.19, -1.05, 8.29], "O83": [6.53, 5.8, 6.69], "O84": [2.56, 1.53, 2.3], "O87": [1.03, 1.37, 9.12], "O89": [5.89, 3.97, 1.64], "O92": [8.82, 5.26, 8.27], "O93": [8.18, 1.52, 0.78], "O94": [10.12, 10.01, 0.21], "O95": [8.03, 10.42, 5.42], "O96": [11.22, 1.37, 1.9], "O97": [1.33, 9.14, 8.21], "O100": [10.58, 9.62, 6.24], "O102": [7.0, 2.06, 5.22], "O103": [10.44, 11.01, 3.91], "O104": [3.45, 1.05, -0.06], "O106": [3.81, 8.79, 9.45], "Cu108": [1.72, 2.9, 8.27]}}]}